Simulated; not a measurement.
{"formula": "La6Al7", "space_group": "R-3m", "property": "orbital make-up of the electronic states", "method": {"name": "r²SCAN, with Löwdin's projections of the states", "program": "our DFT code", "known_error": "In our tests on 61 crystals, our DFT code and VASP agreed within 0.05 eV on a centre and 1 point on a share nine times in ten, but another choice of orbitals often changes a share by 10 to 60% of itself, and typically moves a centre by 0.1 eV, or by 0.3 for an early metal's d and 0.7 for a metal's p."}, "notes": ["Our DFT code projects the states on free atoms' orbitals, made orthogonal by Löwdin's method, and our own script averages over energy, so counts and shares are approximate.", "A shell's centre is the mean energy of the middle 80% of its filled states, over all its element's atoms, and its marks are the means around their 10% and 90% points. Its count includes its share of the bonds, so a formally empty shell has one too.", "Energies are from the Fermi level, and states are counted down to −12 eV, or −17 for La 5d and Al 3p. A shell may have gaps between its marks, so its centre is a mean and needn't be a level. Weight in a distant band can pull a mark far out, and the centre too.", "Densities of states are of both spins, and are converged to about 5%, except beside narrow peaks and in dips. Those at the Fermi level are averaged over about 0.1 eV, so beside a steep edge they take in its tail.", "The rest of the states lies in shells that aren't named, such as most elements' outer s, or in no orbital, as between the atoms. Most metals' empty p shells aren't projected on, so their neighbours' counts and shares take in part of that weight.", "The d shell of La is wide enough to take in part of the neighbours' states, so its weight in the filled states and at the Fermi level can be too high.", "The f shell of La is empty in the free atom, so its count is mixed in from other states, and its weight in the filled states and at the Fermi level depends much on the projection."], "caution": "The crystal's structure or ground state is in some doubt; see the notes after the results.", "structure": {"cell": {"a": 5.861, "c": 33.089}, "sites": [["La", "6c", 0, 0, 0.1646], ["La", "6c", 0, 0, 0.3537], ["La", "6c", 0, 0, 0.4467], ["Al", "3a", 0, 0, 0], ["Al", "18h", 0.1643, 0.8357, 0.7363]], "relaxed_in": "r²SCAN", "starting_structure": "a calculated one from the Alexandria database"}, "values": {"filled_shells": {"La 5d": {"electrons_per_atom": 2.4, "centre_eV": -1.55, "lower_mark_eV": -4.8, "upper_mark_eV": -0.3}, "La 4f": {"electrons_per_atom": 0.1, "centre_eV": -1.03, "lower_mark_eV": -3.2, "upper_mark_eV": -0.2}, "Al 3p": {"electrons_per_atom": 2.0, "centre_eV": -2.5, "lower_mark_eV": -6.3, "upper_mark_eV": -0.7}}, "states_at_the_fermi_level_per_eV_per_atom": 0.57, "mean_states_per_eV_per_atom_in_ranges_from_the_fermi_level": {"−1.5 to 0 eV": 0.77, "−0.3 to 0 eV": 0.62, "0 to 0.3 eV": 0.64, "0 to 1.5 eV": 0.87}, "shares_at_the_fermi_level_percent": {"La 5d": 60, "Al 3p": 21, "La 4f": 8, "the rest": 11}, "states_at_the_fermi_level_per_eV_per_atom_of_its_element": {"La 5d": 0.75, "La 4f": 0.095, "Al 3p": 0.22}}, "ground_state": {"method": "r²SCAN", "program": "our DFT code", "energy_above_hull_meV_per_atom": 66, "magnetic_order": "ferromagnetic", "kind_of_order_is_decided_in_this_method": false}, "notes_on_the_results": {"notes": ["Within 1.5 eV of the Fermi level the density of states, per eV and atom and averaged over about 0.1 eV, is highest (1.10) at +1.10 eV. Within 1.5 eV of the Fermi level it is lowest (0.57) at the Fermi level.", "The remaining notes are on the crystal's structure and ground state.", "The magnetic order is undecided, since the lowest states are too close to rank with confidence. DFT often gives a metal weak moments that the real one lacks, so this one's may not be real."]}, "run_times": {"this_property": ["Our DFT code, r²SCAN single point with density of states (13 atoms, 7×7×7 k-mesh, 13×13×13 k-mesh for the density of states, spin-polarised): 1.7 min on 16 vCPUs (AMD EPYC)."]}}